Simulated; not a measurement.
{"formula": "MgSc2O4", "space_group": "Fd-3m", "property": "large polarons", "method": {"name": "r²SCAN, by Fröhlich's model and Feynman's solution of it, from the band masses, the Born charges and the vibrations at Γ", "program": "dft", "known_error": "In our tests on six simple semiconductors and halides, the electrons' coupling lay within 20% of the value that follows from measurements in five (listed by Devreese, arXiv:cond-mat/0004497) and was half of it in CuCl (whose measured phonon we took from memory), and holes, edges of d or f bands and compounds of Pb, Bi or Po weren't tested."}, "notes": ["Masses are in electron masses, at the polar phonons' energy from each band edge, and α is the Fröhlich coupling. The model leaves out short-range forces, which can trap a carrier whatever its α.", "The remaining notes are on the crystal's structure and ground state.", "The gap in r²SCAN is typically 20 to 30% too narrow, by our tests."], "caution": "Some of these results are doubtful; see the notes after them.", "structure": {"origin_choice": 2, "cell": {"a": 8.746}, "sites": [["Mg", "8a", 0.125, 0.125, 0.125], ["Sc", "16d", 0.5, 0.5, 0.5], ["O", "32e", 0.2588, 0.2588, 0.2588]], "relaxed_in": "r²SCAN", "starting_structure": "a calculated one from the Alexandria database"}, "values": {"electron_frohlich_coupling": 2.47, "electron_polaron_binding_meV": 213, "electron_polaron_mass_m_e": 1.6, "hole_frohlich_coupling": 3.97, "hole_polaron_binding_meV": 351, "hole_polaron_mass_m_e": 7.4, "mean_longitudinal_polar_phonon_meV": 83}, "ground_state": {"method": "r²SCAN", "program": "dft", "energy_above_hull_meV_per_atom": 45, "magnetic_order": "none"}, "notes_on_the_results": {"notes": ["ε∞ is 3.71 and ε₀ is 13.9, and 1/ε∞ − 1/ε₀, as a mean over directions, is 0.197. The longitudinal polar modes that screen most lie between 60 and 87 meV.", "Electrons, at Γ: the conductivity mass is 0.96, and α uses ⟨√m⟩² = 0.96, over 2 bands. Summed over the polar modes, α is 2.47, and with a mean phonon of 83 meV the length √(ħ/2mω) is 6.9 Å. The polaron is bound by 213 meV, and its mass is 1.6. The bands' mixing, which is left out, would make the polaron heavier.", "Holes, at Γ: the conductivity mass is 2.7, and α uses ⟨√m⟩² = 2.5, over 3 bands. Summed over the polar modes, α is 3.97, and with a mean phonon of 83 meV the length √(ħ/2mω) is 4.3 Å. The polaron is bound by 351 meV, and its mass is 7.4. The bands' mixing, which is left out, would make the polaron heavier. By direction and band, the masses run from about 0.51 to 7.1 or more, so one mass stands for them only roughly. So heavy a carrier, with so short a length, may really be a small polaron, which this model doesn't describe."]}, "run_times": {"this_property": ["r²SCAN DFPT Γ-point phonons, permittivity and Born charges with their ground state (14 atoms, 4×4×4 k-mesh, further k-points of its own for the field's response): 14 s on 16 vCPUs (AMD EPYC).", "r²SCAN single point with band energies (14 atoms, 4×4×4 k-mesh, bands at 49 k-points): 7 s on 4 vCPUs (AMD EPYC).", "Together these used 4.2 vCPU-minutes."]}}